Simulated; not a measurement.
{"formula": "Cu2SO4", "space_group": "Fddd", "property": "electronic permittivity and Born charges", "method": {"name": "HSE06 perturbation theory, with the ions held, on the structure from r²SCAN+rVV10", "program": "dft", "known_error": "In our tests of HSE06 on 19 crystals without moments, the electronic permittivity was typically 2% from the measured one, and at worst 35% too low."}, "notes": ["The indices and the reflectance, at normal incidence, hold well below the gap and above the vibrations, and the polarisability is by Clausius and Mossotti's relation. A single permittivity is a mean over directions, and the single index and the reflectance follow from the mean electronic permittivity. The principal indices are listed lowest first, and the birefringence is their spread.", "Tensors have x along a and y in the plane of a and b, and a Born tensor is that of the atom at its site's listed position, with a row for each direction of the field.", "The structure's stability wasn't tested in HSE06.", "The remaining notes are on the crystal's structure and ground state.", "r²SCAN binds monovalent Cu in oxides too weakly against divalent Cu and the metal, by about 0.1 eV for each Cu atom in our test against measurement. So it makes Cu₂O unstable against CuO and Cu, though the real one is stable.", "r²SCAN+rVV10 puts Cu's and Ag's filled d levels too high, so such a compound's gap is typically 0.8 to 1.5 eV too narrow, and can close."], "values": {"electronic_permittivity": 3.32, "refractive_index": 1.82, "principal_refractive_indices": [1.776, 1.811, 1.882], "birefringence": 0.105, "reflectance_below_the_gap": 0.085, "electronic_polarisability_Å3_per_formula_unit": 8.85, "electronic_permittivity_tensor": [[3.54, 0, 0], [0, 3.28, 0], [0, 0, 3.16]], "born_charges_e": [{"site": "Cu", "mean": 1.19, "tensor": [[0.99, 0, 0], [-0.04, 1.41, 0], [0, 0, 1.17]]}, {"site": "S", "mean": 3.81, "tensor": [[3.76, 0, 0], [0, 4.29, 0], [0, 0, 3.36]]}, {"site": "O", "mean": -1.54, "tensor": [[-1.43, 0.38, -0.63], [0.52, -1.78, 0.45], [-0.54, 0.17, -1.42]]}]}, "structure": {"origin_choice": 2, "cell": {"a": 4.298, "b": 10.918, "c": 14.479}, "sites": [["Cu", "16g", 0.125, 0.125, 0.4303], ["S", "8a", 0.125, 0.125, 0.125], ["O", "32h", 0.0709, 0.2971, 0.4355]], "relaxed_in": "r²SCAN+rVV10", "starting_structure": "a calculated one from the Materials Project"}, "ground_state": {"method": "r²SCAN+rVV10", "program": "dft", "energy_above_hull_meV_per_atom": 86, "magnetic_order": "none"}, "run_times": {"this_property": ["HSE06 single point (14 atoms, 32 k-points): 15 s on 16 vCPUs (AMD EPYC).", "HSE06 DFPT permittivity and Born charges with their ground state (14 atoms, 32 k-points): 5.6 min on 16 vCPUs (AMD EPYC).", "Together these used 93 vCPU-minutes."]}}